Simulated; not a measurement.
{"formula": "Mg5MnSe6", "space_group": "C2/m", "property": "lattice thermal conductivity", "of": {"temperature_K": 300}, "method": {"name": "the phonons' Boltzmann equation with three-phonon, four-phonon and isotope scattering but none by spins, and wave-like tunnelling between branches, on forces from r²SCAN", "program": "The DFT code, phono3py 4.13 and FourPhonon 1.3, with our own scripts for the force constants", "known_error": "In our test of r²SCAN near 300 K on 44 crystals that are bonded in three dimensions, it lay typically 13% above single crystals' measured values and 50% above polycrystals', and one in ten was off by a factor of 2. None of those was a metal or a magnet, or held hydrogen."}, "notes": ["The crystal is taken as perfectly ordered, and any mixing of its elements on one kind of site, as in a solid solution, would usually lower the conductivity, and greatly if their masses differ widely.", "The conductivity is a mean over directions, for the perfect lattice as it is at 0 K, whether or not that survives to this temperature.", "The force constants were fitted to the forces in 58 randomly displaced supercells, with Born charges found by perturbation theory with PBEsol+U, on the crystal as relaxed in that, with a U of 3.9 eV on Mn.", "The strongest bonds set the cubic forces' share, which says little of a loosely held atom.", "The carriers' medians are weighted by the heat that each mode carries, and that of the free path needn't be the product of the other two. These medians follow whichever modes still carry the heat, so more scattering can raise them.", "Branches are counted from the lowest at each wavevector.", "The phonons' mesh has 810 wavevectors, and a listed mode's share of the heat is that of all its equivalent wavevectors together. The modes nearest Γ also stand for the longer waves that the mesh misses, so their shares, and those of the lowest frequencies, depend on the mesh. The four-phonon rates are sampled at random, so the lifetime and share of a mode that is scattered mostly that way can be far off.", "Tunnelling between branches is in the conductivity, and is left out of the shares of the heat and of the medians.", "This cell is nearly made up of copies of a smaller one, whose branches it folds together, so tunnelling's share isn't settled. In our test, on structures that a learned potential relaxed and with its forces, practically pure MgO, Si and AlN in cells of 16 to 64 atoms got 11 to 25% less conductivity than in their own cells, and up to 22% of it counted as tunnelling, against under 1%.", "An element's sites are numbered in the order in which the structure lists them.", "The heat capacity and the diffusivity too are the vibrations' alone.", "Wavevectors q are in the reciprocal axes of the conventional cell.", "The remaining notes are on the crystal's structure and ground state.", "r²SCAN can choose the wrong magnetic order, or give one to a crystal that really has none."], "caution": "The crystal's structure or ground state is in some doubt; see the notes after the results.", "values": {"conductivity_W_per_m_K": 4.8, "conductivity_by_axis_W_per_m_K": {"a": 5.0, "b": 4.8, "c": 5.0}, "principal_conductivities_W_per_m_K": [4.2, 4.8, 5.4], "isotopically_pure_conductivity_W_per_m_K": 4.8, "conductivity_in_100_nm_grains_W_per_m_K": 2.7, "conductivity_by_axis_within_one_100_nm_grain_W_per_m_K": {"a": 2.8, "b": 2.6, "c": 2.8}, "frequency_below_which_heat_is_carried_in_100_nm_grains_cm-1": {"50%": 78, "90%": 158}, "percent_of_heat_by_the_lowest_three_branches_in_100_nm_grains": 59, "lattice_thermal_diffusivity_mm2_per_s": 2.5, "isochoric_heat_capacity_MJ_per_m3_K": 1.92, "heat_carriers": {"median_free_path_nm": 48, "median_speed_km_per_s": 3.0, "median_lifetime_ps": 16, "percent_of_heat_capacity_that_carries_half_the_heat": 0.31}, "frequency_below_which_heat_is_carried_cm-1": {"50%": 45, "90%": 131}, "percent_of_heat_by_frequency_cm-1": {"0 to 20": 11, "20 to 40": 34, "40 to 60": 14, "60 to 80": 14, "80 to 100": 8, "100 to 120": 6, "120 to 140": 5, "140 to 160": 3, "160 to 180": 1, "over 180": 5}, "percent_of_heat_by_branch": {"1": 21, "2": 37, "3": 19, "4": 2, "5": 1, "6": 1, "7 to 36": 19}, "modes_that_carry_the_most_heat": [{"branch": 2, "at": "q = (0, 1/5, 0)", "equivalent_wavevectors": 2, "frequency_cm-1": 18, "speed_km_per_s": 3.2, "lifetime_ps": 570, "percent_of_heat": 10.2}, {"branch": 1, "at": "q = (1/9, 0, −1/9)", "equivalent_wavevectors": 2, "frequency_cm-1": 21, "speed_km_per_s": 3.0, "lifetime_ps": 450, "percent_of_heat": 7.3}, {"branch": 2, "at": "q = (1/9, 0, −1/9)", "equivalent_wavevectors": 2, "frequency_cm-1": 22, "speed_km_per_s": 3.1, "lifetime_ps": 400, "percent_of_heat": 6.5}, {"branch": 3, "at": "q = (0, 0, 1/9)", "equivalent_wavevectors": 2, "frequency_cm-1": 32, "speed_km_per_s": 5.3, "lifetime_ps": 65, "percent_of_heat": 3.1}, {"branch": 3, "at": "q = (1/9, 0, 0)", "equivalent_wavevectors": 2, "frequency_cm-1": 32, "speed_km_per_s": 5.3, "lifetime_ps": 62, "percent_of_heat": 3.0}, {"branch": 2, "at": "q = (1/9, 0, 1/9)", "equivalent_wavevectors": 2, "frequency_cm-1": 30, "speed_km_per_s": 3.1, "lifetime_ps": 240, "percent_of_heat": 3.0}, {"branch": 2, "at": "q = (1/9, 1/5, 1/9)", "equivalent_wavevectors": 4, "frequency_cm-1": 35, "speed_km_per_s": 2.9, "lifetime_ps": 82, "percent_of_heat": 1.6}, {"branch": 2, "at": "q = (0, 2/5, 0)", "equivalent_wavevectors": 2, "frequency_cm-1": 36, "speed_km_per_s": 3.0, "lifetime_ps": 140, "percent_of_heat": 1.6}], "heat_capacity_weighted_anharmonic_linewidth_percent_of_frequency": 3.3, "cubic_forces_at_classical_thermal_displacements_percent_of_harmonic": 21, "four_phonon_percent_of_heat_carrying_phonons_scattering": 15, "tunnelling_percent_of_conductivity": null}, "structure": {"cell": {"a": 6.698, "b": 11.601, "c": 6.698, "beta": 109.46}, "sites": [["Mg", "2a", 0, 0, 0], ["Mg", "4g", 0, 0.3337, 0], ["Mg", "4h", 0, 0.1668, 0.5], ["Mn", "2d", 0, 0.5, 0.5], ["Se", "4i", 0.2504, 0, 0.7493], ["Se", "8j", 0.2495, 0.3336, 0.7495]], "relaxed_in": "r²SCAN", "starting_structure": "a calculated one from the Alexandria database"}, "ground_state": {"method": "r²SCAN", "program": "dft", "energy_above_hull_meV_per_atom": 20, "magnetic_order": "antiferromagnetic"}, "notes_on_the_results": {"notes": ["The direction of the lowest principal value lies 34° from the normal to b and c.", "The forces are those of the antiferromagnetic state that was calculated, at 0 K. Its spins then have less symmetry than the crystal, so the fit averages the force constants over their domains, and misses the harmonic forces by 1.0%. Heat that the spins carry is left out, and so is their scattering of phonons. That scattering would lower the lattice's part, above all where the spins are disordered. In our test at 300 K, MnF₂, MnO and MnTe, and NiO and Fe₂O₃ with a U, came out at 0.7 to 1.4 times their measured conductivities, but Cr₂O₃ at 3.4 times.", "The conductivity would be 18% higher without four-phonon scattering, and 1% higher in the relaxation-time approximation.", "Our own correction for the longest sound waves, which phono3py's mesh samples poorly, gives 16% of the conductivity.", "The grains' walls are taken to scatter every phonon. The conductivity in grains includes 0.42 W/(m K) of tunnelling, which was calculated again with the walls' scattering added to the modes' widths. The values by axis within one grain include tunnelling.", "Tunnelling isn't calculated again for the mean values without four-phonon scattering and with one isotope of each element, but is held at 0.42 W/(m K).", "By the fitted force constants, the lowest optical mode at Γ is 101 cm⁻¹, moving the atoms mostly along b, with 99% of its kinetic energy on Se (71% on Se2 and 29% on Se1); and the lowest mode of the waves that double the cell, at q = (0, 0, 1/2), is 72 cm⁻¹, moving the atoms mostly along b, with 73% of its kinetic energy on Se (50% on Se2 and 23% on Se1) and 19% on Mn. A mode can be low because its atoms are heavy, so these shares needn't show which atom is held most loosely.", "A separate calculation of its harmonic spectrum, by frozen waves, found no imaginary mode at its own wavevectors.", "The remaining notes are on the crystal's structure and ground state.", "Without a U, the gap in r²SCAN of a compound with moments on an open d shell can be several times too narrow."]}, "run_times": {"this_property": ["Drawing of randomly displaced supercells: 2 s on 4 vCPUs (AMD EPYC).", "r²SCAN single point, 62 runs (spin-polarised): from 23 s (72 atoms, 4 k-points) to 2.0 min (120 atoms, 6 k-points) on 16 vCPUs, summing to 64 min.", "PBEsol+U single point, 2 runs (24 atoms, spin-polarised): 9 s (24 k-points) and 24 s (96 k-points) on 16 vCPUs (AMD EPYC).", "PBEsol+U relaxation (24 atoms, 24 k-points, spin-polarised, 5 steps): 16 s on 16 vCPUs (AMD EPYC).", "PBEsol+U single point with band energies, 3 runs (24 atoms, 96 k-points, spin-polarised): from 25 s (bands at 30 k-points) to 64 s (bands at 103 k-points) on 16 vCPUs (AMD EPYC), summing to 2.2 min.", "PBEsol+U DFPT permittivity and Born charges with their ground state (24 atoms, 32 k-points, further k-points of its own for the field's response, spin-polarised): 3.8 min on 16 vCPUs (AMD EPYC).", "phono3py and FourPhonon, phonon Boltzmann transport with three-phonon scattering and randomly sampled four-phonon processes, after a fit of force constants to given forces (12 atoms, 810 three-phonon q-points): 5.1 min on 16 vCPUs (Intel Xeon).", "Together these used 20 vCPU-hours."]}}